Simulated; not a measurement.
{"material": "P3₂21 SiO₂(01-11) on Fm-3m Ni(110)", "what": "A dielectric film's permittivity, and the inverse capacitance of its ideal interface, calculated in r²SCAN+rVV10", "check_against_measurements": "The interface capacitance from this method failed its check against measurements, so it is only an ideal, abrupt interface's and shouldn't be taken for a real device's. On six measured capacitors it did worse than guessing, being about 60 m²/F too low for two of amorphous Al₂O₃, for which sapphire stood in, and from 7 too low to 9 too high for the others. The permittivities were far better than guessing, but also missed the bars that were set beforehand: the static one through a few crystals with soft modes, and the electronic one narrowly.", "cell": {"method": "Both lattices are from r²SCAN+rVV10 in VASP, and the electrode is strained to fit the film. This is the pair's smallest fit, whose faces needn't be those that would grow. The learned potential PET-MAD, with D3's dispersion, relaxed 32 placings and chose the endings and how the two lie. The potential has no spin, so it held the electrode rigid, with stand-ins for any Fe or Co. r²SCAN+rVV10 in our DFT code then relaxed the stack to 0.01 eV/Å, within any symmetry that it nearly had, and with the electrode's last 3 Å held where that potential left it. In DFT the electrode started as a ferromagnet. It wasn't searched for unstable modes, and nothing tests whether the two would react.", "film": {"bulk_lattice_lengths_A": [4.874, 4.874, 5.383], "atoms": 63, "thickness_between_outer_atoms_A": 21.9, "plane_at_the_interface_before_relaxing": "1 O"}, "electrode": {"bulk_lattice_lengths_A": [3.469, 3.469, 3.469], "atoms": 32, "thickness_between_outer_atoms_A": 8.7, "plane_at_the_interface_before_relaxing": "4 Ni", "strain_in_the_plane": "−0.7% and −1.4%"}, "shortest_distance_across": "1.93 Å, from the electrode's Ni to the film's O"}, "with_frozen_ions": {"method": "r²SCAN+rVV10, with electrons and then holes drawn in by a charged sheet over the film. The ions are frozen.", "program": "our DFT code", "no_value": "The gate changed the filling of the film's own levels by more than our limit, which is 2% of the added carriers, with both electrons and holes. That says nothing of a real stack's leakage, since this functional's gaps are too narrow and the levels may belong to the film's cut faces."}, "bulk_crystal": {"method": "The dielectric response of the film's bulk crystal in r²SCAN+rVV10, along the film's normal, at 0 K and in a fixed cell", "program": "our DFT code", "known_error": "Against measurements, the electronic value was 5% too high on average (41 crystals). The static one was a median of 5% off (43), but up to 60% too high where a mode is soft, and over three times too high in rutile.", "pressure_at_this_lattice_GPa": -0.2, "static_permittivity": 4.59, "electronic_permittivity": 2.44}, "structure": {"about": "As relaxed above. The first 63 atoms are the film's.", "cell_in_the_plane_A": [[4.874, 0.0], [2.437, 6.84]], "symbols": "O Si O O Si O O Si O O Si O O Si O O Si O O Si O O Si O O Si O O Si O O Si O O Si O O Si O O Si O O Si O O Si O O Si O O Si O O Si O O Si O O Si O Ni Ni Ni Ni Ni Ni Ni Ni Ni Ni Ni Ni Ni Ni Ni Ni Ni Ni Ni Ni Ni Ni Ni Ni Ni Ni Ni Ni Ni Ni Ni Ni", "positions_A": "3.61 1.19 37.74; 1.32 3.09 35.97; 4.19 6.02 37.06; 2.28 4.16 36.63; 2.70 0.50 36.73; 4.70 3.53 36.08; 1.61 1.55 35.94; 3.70 4.80 36.19; 3.46 -0.09 35.33; 3.49 5.21 34.61; 3.53 0.37 33.83; 1.64 3.38 34.02; 4.54 1.63 33.62; 2.54 4.73 33.43; 2.15 0.86 33.14; 6.43 5.90 32.95; 1.10 2.05 33.07; 3.39 4.25 32.16; 1.00 2.56 31.54; 3.53 4.71 30.60; 4.10 0.86 30.56; 4.53 5.97 30.43; 5.01 2.16 30.22; 2.08 5.12 30.02; 4.07 3.42 29.81; 5.97 6.38 29.82; 1.11 1.86 28.98; 5.89 6.70 28.24; 1.10 2.17 27.38; 4.07 5.13 27.24; 2.05 3.45 27.08; 5.00 6.41 26.93; 4.49 2.52 26.87; 1.62 0.86 26.62; 3.53 3.78 26.53; 5.95 6.16 25.66; 3.51 4.02 24.94; 5.98 6.40 24.06; 1.64 2.48 23.93; 4.50 0.82 23.72; 2.57 3.77 23.65; 4.50 6.73 23.51; 6.51 5.05 23.36; 1.11 1.15 23.17; 3.52 3.52 22.37; 1.11 1.43 21.58; 3.53 3.80 20.77; 6.51 6.74 20.71; 4.48 5.07 20.50; 4.99 1.17 20.33; 2.04 4.14 20.25; 4.06 2.46 20.05; 5.97 5.41 19.96; 0.95 0.88 18.97; 5.93 5.75 18.39; 1.15 1.20 17.41; 4.06 4.10 17.55; 2.22 2.38 17.24; 5.04 5.32 17.12; 4.62 1.57 16.64; 4.19 6.69 16.67; 3.57 2.93 16.46; 5.92 4.87 15.87; 5.86 5.69 6.00; 2.20 3.98 7.24; 5.86 5.69 8.48; 4.64 0.56 9.72; 5.86 5.69 10.94; 4.64 0.58 12.21; 5.86 5.70 13.38; 4.60 0.60 14.66; 3.42 5.69 6.00; 4.64 3.98 7.24; 3.42 5.69 8.48; 2.20 0.56 9.72; 3.42 5.69 10.94; 2.21 0.56 12.21; 3.42 5.70 13.41; 2.15 0.52 14.62; 3.42 2.27 6.00; 4.64 0.56 7.24; 3.42 2.27 8.48; 4.64 3.98 9.71; 3.42 2.27 10.96; 4.64 3.98 12.17; 3.42 2.28 13.48; 4.67 3.96 14.62; 0.98 2.27 6.00; 2.20 0.56 7.24; 0.98 2.27 8.48; 2.20 3.98 9.72; 0.99 2.26 10.94; 2.20 3.98 12.20; 0.99 2.26 13.41; 2.27 3.95 14.70"}, "run_times": ["structure search with the learned potential PET-MAD and D3 (95 atoms): 281 s on 16 vCPUs (Intel Xeon).", "r²SCAN+rVV10 relaxation of the stack in our DFT code (95 atoms): 1,778 s on 16 vCPUs (AMD EPYC).", "r²SCAN+rVV10 gating of the stack with frozen ions in our DFT code, 2 runs (95 atoms): 1,287 to 1,413 s each on 32 vCPUs (AMD EPYC).", "r²SCAN+rVV10 dielectric response of the bulk crystal in our DFT code (9 atoms): 28 s on 16 vCPUs (AMD EPYC)."]}